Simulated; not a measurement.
{"formula": "YCo2GeC", "space_group": "Cmcm", "property": "orbital make-up of the electronic states", "method": {"name": "r²SCAN, with Löwdin's projections of the states", "program": "our DFT code", "known_error": "In our tests on 61 crystals, our DFT code and VASP agreed within 0.05 eV on a centre and 1 point on a share nine times in ten, but another choice of orbitals often changes a share by 10 to 60% of itself, and typically moves a centre by 0.1 eV, or by 0.3 for an early metal's d and 0.7 for a metal's p."}, "notes": ["Our DFT code projects the states on free atoms' orbitals, made orthogonal by Löwdin's method, and our own script averages over energy, so counts and shares are approximate.", "A shell's centre is the mean energy of the middle 80% of its filled states, over all its element's atoms, and its marks are the means around their 10% and 90% points. Its count includes its share of the bonds, so a formally empty shell has one too.", "Energies are from the Fermi level, and states are counted down to −12 eV, or −17 for Y 4d, Ge 4s, Ge 4p and C 2p. A shell may have gaps between its marks, so its centre is a mean and needn't be a level. Weight in a distant band can pull a mark far out, and the centre too.", "Densities of states are of both spins, and are converged to about 5%, except beside narrow peaks and in dips. Those at the Fermi level are averaged over about 0.1 eV, so beside a steep edge they take in its tail.", "The rest of the states lies in shells that aren't named, such as most elements' outer s, or in no orbital, as between the atoms. Most metals' empty p shells aren't projected on, so their neighbours' counts and shares take in part of that weight.", "The d shell of Y is wide enough to take in part of the neighbours' states, so its weight in the filled states and at the Fermi level can be too high."], "caution": "The crystal's structure or ground state is in some doubt; see the notes after the results.", "structure": {"cell": {"a": 3.754, "b": 10.574, "c": 6.797}, "sites": [["Y", "4c", 0, 0.4492, 0.25], ["Co", "8f", 0, 0.1603, 0.0564], ["Ge", "4c", 0, 0.729, 0.25], ["C", "4a", 0, 0, 0]], "relaxed_in": "r²SCAN", "starting_structure": "a calculated one from the Alexandria database"}, "values": {"filled_shells": {"Y 4d": {"electrons_per_atom": 2.1, "centre_eV": null, "lower_mark_eV": null, "upper_mark_eV": -0.7}, "Co 3d": {"electrons_per_atom": 7.8, "centre_eV": -2.28, "lower_mark_eV": -4.6, "upper_mark_eV": -0.8}, "Ge 4s": {"electrons_per_atom": 1.4, "centre_eV": -9.58, "lower_mark_eV": -10.4, "upper_mark_eV": -6.4}, "Ge 4p": {"electrons_per_atom": 3.1, "centre_eV": -3.73, "lower_mark_eV": -5.6, "upper_mark_eV": -1.5}, "C 2p": {"electrons_per_atom": 3.2, "centre_eV": -4.25, "lower_mark_eV": -5.5, "upper_mark_eV": -1.8}}, "states_at_the_fermi_level_per_eV_per_atom": 0.32, "mean_states_per_eV_per_atom_in_ranges_from_the_fermi_level": {"−1.5 to 0 eV": 0.87, "−0.3 to 0 eV": 0.35, "0 to 0.3 eV": 0.3, "0 to 1.5 eV": 0.55}, "shares_at_the_fermi_level_percent": {"Co 3d": 61, "Y 4d": 15, "C 2p": 10, "Ge 4p": 7, "Ge 4s": 1, "the rest": 5}, "states_at_the_fermi_level_per_eV_per_atom_of_its_element": {"Y 4d": 0.23, "Co 3d": 0.49, "Ge 4s": 0.013, "Ge 4p": 0.12, "C 2p": 0.17}}, "ground_state": {"method": "r²SCAN", "program": "our DFT code", "energy_above_hull_meV_per_atom": 0, "magnetic_order": "antiferromagnetic"}, "notes_on_the_results": {"notes": ["Part of Y 4d lies far down, among the s bands, which pull its lower mark down to −10.2 eV, and can pull its centre too, which comes out at −3.57 eV, so neither is given as a value.", "Within 1.5 eV of the Fermi level the density of states, per eV and atom and averaged over about 0.1 eV, is highest (1.66) at −1.45 eV. It stays above half of that from −2.53 to −0.78 eV, which reaches beyond those 1.5 eV. Within 1.5 eV of the Fermi level it is lowest (0.29) at +0.15 eV.", "The remaining notes are on the crystal's structure and ground state.", "DFT often gives a metal weak moments that the real one lacks, so this one's may not be real."]}, "run_times": {"this_property": ["Our DFT code, r²SCAN single point with density of states (20 atoms, 240 k-points, 1,260-point k-mesh for the density of states, spin-polarised): 2.2 min on 16 vCPUs (AMD EPYC)."]}}